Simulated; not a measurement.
{"formula": "Ta4AlC3", "space_group": "P6_3/mmc", "property": "relaxed structure and ground state", "method": {"name": "vdW-DF2", "program": "VASP 6.6.1", "in_general": "The crystal is relaxed with density functional theory in VASP, a plane-wave PAW code, using vdW-DF2, a nonlocal van der Waals functional, with spin. DFT starts from a learned potential's guess (PET-MAD or PET-OMat) where that lies near the starting structure, and from the starting structure too where the guess goes far. A few collinear magnetic orders are tried wherever a moment survives, and the relaxation keeps the starting symmetry unless such an order lowers it. All this is at 0 K, for perfectly ordered crystals, without zero-point energy, spin–orbit coupling or a Hubbard U. VASP gives the energies, forces and stresses, and our own optimiser moves the atoms and the cell, with the stress corrected for the finite cutoff.", "caveats": ["Two forms have this group. This is β, with some Ta in trigonal prisms of C, and α is calculated apart."]}, "structure": {"cell": {"a": 3.152, "c": 25.079}, "sites": [["Ta", "4f", "1/3", "2/3", 0.0551], ["Ta", "4f", "1/3", "2/3", 0.6604], ["Al", "2c", "1/3", "2/3", 0.25], ["C", "2a", 0, 0, 0], ["C", "4e", 0, 0, 0.1112]], "relaxed_in": "vdW-DF2", "starting_structure": "a calculated one from the Materials Project", "before_relaxation": {"space_group": "P6_3/mmc", "cell": {"a": 3.108, "c": 24.682}, "sites": [["Ta", "4f", "1/3", "2/3", 0.0546], ["Ta", "4f", "1/3", "2/3", 0.6592], ["Al", "2c", "1/3", "2/3", 0.25], ["C", "2a", 0, 0, 0], ["C", "4e", 0, 0, 0.1103]]}}, "values": {"volume_Å3_per_atom": 13.48, "density_g_per_cm3": 12.11, "formation_energy_eV_per_atom": -0.377, "band_gap_eV": 0.0, "magnetic_order": "none"}, "notes_on_the_results": {"notes": ["Relaxed Ta₄AlC₃: space group P6_3/mmc, 16 atoms in the primitive cell, 13.48 Å³ per atom, 12.11 g/cm³", "Neighbours: Ta1 has 6 C (3 at 2.28 and 3 at 2.30 Å) and 12 Ta (6 at 3.15, 3 at 3.21 and 3 at 3.31 Å) [TaC₆ trigonal prism]. Ta2 has 3 C at 2.20 Å, 3 Al at 2.89 Å and 9 Ta (6 at 3.15 and 3 at 3.21 Å). Al has 6 Ta at 2.89 Å and 6 Al at 3.15 Å [anticuboctahedron]. C1 has 6 Ta at 2.28 Å. C2 has 6 Ta (3 at 2.20 and 3 at 2.30 Å).", "Formation energy: −0.377 eV per atom, from bcc Ta (space group Im-3m), fcc Al (space group Fm-3m) and graphite (space group P6_3/mmc).", "Magnetism: no moments. No lower state came from starting with parallel spins.", "Band gap (vdW-DF2): none, so it is a metal. The density of states at the Fermi level, averaged over about 0.1 eV, is 0.31 per eV per atom."]}, "run_times": {"this_calculation": ["The learned potential PET-MAD, first guess at the structure, which DFT may not use (16 atoms): 8 s on 4 vCPUs (AMD EPYC).", "VASP, vdW-DF2 single point, 4 runs (16 atoms): from 61 s (200 k-points, light settings) to 2.8 min (200 k-points, spin-polarised, light settings) on 32 vCPUs, summing to 7.1 min.", "The learned potential PET-OMat, finite-difference Hessian to precondition DFT's relaxation, 2 runs (16 atoms): 9 to 14 s each on 4 vCPUs (AMD EPYC).", "VASP, vdW-DF2 relaxation, 2 runs (16 atoms): 4.8 min (200 k-points, 4 steps) and 14 min (338 k-points, 3 steps) on 32 vCPUs.", "VASP, vdW-DF2 single point with band energies (16 atoms, 294 k-points, bands at 90 k-points): 2.9 min on 32 vCPUs (AMD EPYC).", "Together these used 16 vCPU-hours."]}}